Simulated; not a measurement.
{"formula": "Cd3MnSe4", "space_group": "P-43m", "property": "band gap", "method": {"name": "HSE06, without phonons or spin–orbit coupling", "program": "dft", "known_error": "In our tests on eight chalcogenides of divalent manganese, HSE06 missed the measured gap by 0.3 eV on average, and was about 1 eV too narrow in the one oxide."}, "notes": ["Whether the gap is direct is judged in the zone of the magnetic cell, which is twice as large as the crystal's primitive cell and folds its bands.", "The remaining notes are on the crystal's structure and ground state.", "r²SCAN+rVV10 can choose the wrong magnetic order, or give one to a crystal that really has none."], "values": {"band_gap_eV": 1.85, "gap_type": "direct", "least_direct_gap_eV": 1.85}, "structure": {"cell": {"a": 6.036}, "sites": [["Cd", "3c", 0, 0.5, 0.5], ["Mn", "1a", 0, 0, 0], ["Se", "4e", 0.2424, 0.2424, 0.2424]], "relaxed_in": "r²SCAN+rVV10", "starting_structure": "a calculated one, made by putting other elements into a structure from the Materials Project or the Crystallography Open Database and relaxing it with the learned potential PET-OMat"}, "ground_state": {"method": "r²SCAN+rVV10", "program": "dft", "energy_above_hull_meV_per_atom": 12, "band_gap_eV": 1.23, "magnetic_order": "antiferromagnetic"}, "run_times": {"this_property": ["HSE06 single point with band energies (16 atoms, 16 k-points, bands at 3 k-points, spin-polarised): 68 s on 16 vCPUs (Intel Xeon)."]}}